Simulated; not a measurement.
{"formula": "Si3N4", "space_group": "P6_3/m", "property": "point defect", "of": {"defect": "O on N's site", "site": ["N", "2c", "1/3", "2/3", 0.25]}, "method": {"name": "HSE06 supercell at one k-point, with the atoms relaxed from where r²SCAN left them after a search in PBEsol, and corrected for its size, with r²SCAN's changes of energy in a larger supercell of 168 atoms", "program": "VASP 6.6.1, with our DFT code for the band gap and the permittivities, and pydefect 0.10.1 for the correction", "known_error": "Twenty donors' levels were 0.13 eV from measured ones on average, but the eight deeper than 0.1 eV were 0.3 off and the worst 1.2; those tests had no larger supercell and no relaxation in the hybrid."}, "notes": ["Only the nearest neighbours are listed, so longer bonds may be left out. An element's sites are numbered in the order in which the structure lists them.", "The remaining notes are on the crystal's structure and ground state.", "The gap in r²SCAN is typically 20 to 30% too narrow, by our tests."], "caution": "Some of these results are doubtful; see the notes after them.", "structure": {"cell": {"a": 7.606, "c": 2.906}, "sites": [["Si", "6h", 0.1755, 0.4061, 0.25], ["N", "2c", "1/3", "2/3", 0.25], ["N", "6h", 0.3303, 0.2991, 0.25]], "relaxed_in": "r²SCAN", "starting_structure": "a measured one from the Crystallography Open Database"}, "values": {"host_band_gap_eV": 5.77, "stable_charges": [1, -1], "transition_levels": [{"charges": "+1/-1", "above_valence_band_eV": 3.97, "below_conduction_band_eV": 1.8}]}, "ground_state": {"method": "r²SCAN", "program": "our DFT code", "energy_above_hull_meV_per_atom": 0, "magnetic_order": "none"}, "notes_on_the_results": {"notes": ["Charges from +1 to −1 were calculated, in a supercell of 84 atoms whose images lie 9.6 Å apart. There, at one mean-value k-point, away from Γ, VASP relaxed 28 defect structures with PBEsol, and then, with r²SCAN, the best at each charge that the defect held. A relaxation stops, often at its first step in the second functional, once it is predicted to gain under 4 meV more in the first or 8 meV in the second, and that gain is counted. One that runs out of steps may have up to 50 meV left. The size correction (after Kumagai and Oba) uses a static permittivity of 7.7. Each of two sites of N had its own search through the charges. The numbers here are for the site N1, on which the defect costs least in r²SCAN, to within 0.05 eV, at a charge of −1.", "VASP then relaxed the perfect cell and three of the defect's structures in HSE06, on the same lattice. The perfect cell's atoms hardly moved. The valence-band top is the perfect cell's highest level, moved by r²SCAN's step from its k-point to the true top, and the gap of 5.8 eV is HSE06's by our DFT code.", "With r²SCAN, VASP also relaxed the states that are stable or nearly so in a larger supercell, of 168 atoms whose images lie 13.2 Å apart, and corrected them likewise. That changed their energies by +0.01 eV at +1, +0.01 eV at 0 and +0.03 eV at −1. HSE06 wasn't run in that cell, and its energies at those charges are given the same changes.", "As the Fermi level rises through the gap, the defect's charge goes from +1 to −1. (+1/−1) lies 3.97 eV above the valence-band top and 1.80 eV below the conduction-band bottom. It takes more than one electron at once (negative U), and there the charge 0 lies 0.19 eV higher.", "Counting from the valence-band top, the study from r²SCAN's energies, in the same gap, has (+1/−1) at 3.99 eV.", "At a charge of +1, it has 3 Si at 1.80 Å, where N had 3 Si at 1.73 Å. At a charge of −1, it has 2 Si at 1.64 Å, where N had 3 Si at 1.73 Å, and one Si atom has moved 1.5 Å away from the defect's site.", "The defect's own relaxation in HSE06 gained 0.00 eV at +1, 0.00 eV at 0 and 0.01 eV at −1.", "The following capture's numbers are only for information, and aren't settled, since one of its two states isn't counted as stable. At a charge of −1 the defect can capture a hole from the valence-band top, which frees 3.78 eV. The atoms then move, by 2.0 amu^½ Å in mass-weighted distance, and give 1.28 eV to phonons, so the emission peaks at 2.50 eV. Of that relaxation, 0.19 eV is the correction for the cell's size, mostly for the ions' polarisation beyond it. The motion and its forces are only those within the cell. By the forces that set off that motion, the phonons' mean energy is 73 meV, and so the Huang–Rhys factor is 17. That makes the band 0.72 eV wide at half its height in the cold, and 0.76 eV at 300 K. The two states' parabolas cross 1.2 eV up, which is the classical barrier to capture without light. Any error in HSE06's gap passes into these energies. This capture is at the level (0/−1), 3.78 eV above the valence-band top and 1.99 eV below the conduction-band bottom. That isn't among the levels above, since the state at a charge of 0 misses being stable by 0.19 eV where it comes nearest. In that state, with one unpaired electron and 54% of the atoms' spin on one Si, it has 2 Si at 1.64 Å, where N had 3 Si at 1.73 Å, and one Si atom has moved 1.2 Å away from the defect's site.", "The levels on the other site are only for information, and are from r²SCAN's energies in the first supercell, counted from HSE06's valence-band top. On N2 it costs 0.42 eV more in mid-gap, and has (+1/−1) at 4.14 eV; (−1/−3) at 4.72 eV.", "HSE06 often makes so wide a gap too narrow, by a few tenths of an eV or, in the widest, by over 2 eV, so levels may lie further from one edge or both than is given, and one just inside the true gap may be missed."]}, "run_times": {"this_property": ["Our DFT code, r²SCAN single point (14 atoms, 72 k-points): 5 s on 4 vCPUs (AMD EPYC).", "Our DFT code, HSE06 single point with band energies (14 atoms, 63 k-points, bands at 6 k-points): 34 s on 16 vCPUs (AMD EPYC).", "Our DFT code, r²SCAN single point with band energies (14 atoms, 160 k-points, bands at 4 k-points): 6 s on 4 vCPUs (AMD EPYC).", "Our DFT code, r²SCAN DFPT Γ-point phonons, permittivity and Born charges with their ground state (14 atoms, 72 k-points, 72-point k-mesh for the density and further k-points of its own for the field's response): 18 s on 16 vCPUs (AMD EPYC).", "pydefect, finite-size charge corrections, 33 runs: 2 to 3 s each on 4 vCPUs, summing to 71 s.", "Its runs, timed or not, include those on the perfect crystal, and the semilocal search for the defect's structures."]}}